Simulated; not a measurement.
{"formula": "Y3Ag2Zn2", "space_group": "C2/m", "property": "plasma frequency and Fermi velocity", "method": {"name": "r²SCAN", "program": "The DFT code and BoltzTraP2 26.3.1", "known_error": "In our tests on 28 metals, its plasma frequencies missed the measured ones by 13% in the median and were mostly too high, most of all in the magnets Fe and FeSn, at 1.7 and 2.6 times the measured."}, "notes": ["BoltzTraP2 interpolated the bands from 1020 irreducible k-points. The sums over the Fermi surface are at 300 K, without spin–orbit coupling. The plasma frequency is Drude's, unscreened. All electrons are taken to have one mean free path λ, which isn't calculated. Correlations that make electrons heavier are left out."], "values": {"plasma_frequency_eV": 3.0, "rms_fermi_velocity_1e5_m_per_s": 3.75, "resistivity_times_mean_free_path_1e-16_ohm_m2": 21.7, "lowest_plasma_frequency_eV": 2.2, "highest_plasma_frequency_eV": 3.65, "resistivity_times_mean_free_path_along_best_axis_1e-16_ohm_m2": 15.3, "resistivity_times_mean_free_path_along_worst_axis_1e-16_ohm_m2": 37.9}, "structure": {"cell": {"a": 10.311, "b": 4.767, "c": 6.521, "beta": 103.38}, "sites": [["Y", "2a", 0, 0, 0], ["Y", "4i", 0.3501, 0, 0.27], ["Ag", "4i", 0.3434, 0, 0.7557], ["Zn", "4i", 0.1055, 0, 0.4481]], "relaxed_in": "r²SCAN", "starting_structure": "a calculated one from the Alexandria database"}, "ground_state": {"method": "r²SCAN", "program": "dft", "energy_above_hull_meV_per_atom": 81, "magnetic_order": "none"}, "notes_on_the_results": {"notes": ["The plasma frequency is 3.65 eV at 6° from the normal to the bc plane, 2.97 along b and 2.20 at 6° from c, with a root mean square of 3.00. On their own k-mesh, these sums have 0.55 states per eV and atom at the Fermi level.", "The resistivity times λ is 15.3 × 10⁻¹⁶ Ω m² at 4° from the normal to the bc plane, 21.4 along b and 37.9 at 4° from c, with a harmonic mean of 21.7."]}, "run_times": {"this_property": ["r²SCAN single point with band energies, 5 runs (7 atoms, 288 k-points): from 6 s (bands at 138 k-points) to 26 s (bands at 1,020 k-points) on 16 vCPUs, summing to 65 s.", "BoltzTraP2, band interpolation and Boltzmann transport, 3 runs (7 atoms, 5 bands): from 4 s (138 irreducible k-points) to 6 s (1,020 irreducible k-points) on 4 vCPUs (AMD EPYC), summing to 14 s.", "Together these used 18 vCPU-minutes."]}}